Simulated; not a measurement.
{"formula": "NaCu3TiS4", "space_group": "P-43m", "property": "band gap", "method": {"name": "HSE06, without phonons or spin–orbit coupling, but for the values that name the coupling", "program": "dft", "known_error": "In our tests on nine compounds of Cu with an early transition metal, HSE06 was usually too wide, by 0.3 eV on average, and in two such oxides of Ag it was within 0.25."}, "notes": ["HSE06's band edges were sought on its k-mesh, at points where the ground state's bands lie at or near their edges, and where its own levels pointed to a narrower gap. So a place that symmetry doesn't fix is usually taken from those bands, and is only rough.", "Coordinates of k are in the reciprocal axes of the conventional cell."], "values": {"band_gap_eV": 2.74, "gap_type": "indirect", "valence_top_at": "R", "conduction_bottom_at": "X", "least_direct_gap_eV": 3.14, "least_direct_gap_at": "near k = (0.5, 0.5, 0.27)", "band_gap_with_spin_orbit_eV": 2.69}, "structure": {"cell": {"a": 5.614}, "sites": [["Na", "1a", 0, 0, 0], ["Cu", "3c", 0, 0.5, 0.5], ["Ti", "1b", 0.5, 0.5, 0.5], ["S", "4e", 0.2688, 0.2688, 0.2688]], "relaxed_in": "r²SCAN", "starting_structure": "a calculated one, made by putting other elements into a structure from the Materials Project or the Crystallography Open Database and relaxing it with the learned potential PET-OMat"}, "ground_state": {"method": "r²SCAN", "program": "dft", "energy_above_hull_meV_per_atom": 0, "band_gap_eV": 1.82, "magnetic_order": "none"}, "notes_on_the_results": {"notes": ["The gap with spin–orbit coupling is HSE06's, less the 0.05 eV that the coupling takes from the gap in r²SCAN on this structure."]}, "run_times": {"this_property": ["HSE06 single point with band energies (9 atoms, 54 k-points, bands at 6 k-points): 12 s on 16 vCPUs (AMD EPYC).", "r²SCAN+SOC single point with band energies (9 atoms, 54 k-points, with a search for the band edges over many further k-points): 25 s on 16 vCPUs (Intel Xeon).", "Together these used 9.9 vCPU-minutes.", "Of these, the runs added for a study of the band edges with spin–orbit coupling (methods run: r²SCAN+SOC) used 6.7 vCPU-minutes.", "A calculation may also rest on runs that weren't added for it."]}}